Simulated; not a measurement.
{"formula": "BaP3", "space_group": "C2/m", "property": "lattice thermal conductivity", "of": {"temperature_K": 600}, "method": {"name": "the phonons' Boltzmann equation with three-phonon, four-phonon and isotope scattering, and wave-like tunnelling between branches, on forces from r²SCAN", "program": "The DFT code, phono3py 4.13 and FourPhonon 1.3, with our own scripts for the force constants", "known_error": "In our test of r²SCAN near 300 K on 44 crystals that are bonded in three dimensions, it lay typically 13% above single crystals' measured values and 50% above polycrystals', and one in ten was off by a factor of 2."}, "notes": ["The conductivity is a mean over directions, for the perfect lattice as it is at 0 K, whether or not that survives to this temperature.", "The force constants were fitted to the forces in 178 randomly displaced supercells, without the long-range forces of Born charges, for which the crystal's gap in r²SCAN is too narrow.", "The strongest bonds set the cubic forces' share, which says little of a loosely held atom.", "The carriers' medians are weighted by the heat that each mode carries, and that of the free path needn't be the product of the other two. These medians follow whichever modes still carry the heat, so more scattering can raise them.", "The carriers' speed along a direction is only its part that way, and the figures that name no direction are of the mean.", "Branches are counted from the lowest at each wavevector.", "The phonons' mesh has 1,386 wavevectors, and a listed mode's share of the heat is that of all its equivalent wavevectors together. The modes nearest Γ also stand for the longer waves that the mesh misses, so their shares, and those of the lowest frequencies, depend on the mesh.", "Tunnelling between branches is in the conductivity, and is left out of the shares of the heat and of the medians.", "An element's sites are numbered in the order in which the structure lists them.", "Wavevectors q are in the reciprocal axes of the conventional cell.", "The remaining notes are on the crystal's structure and ground state.", "A crystal with this formula and space group has been made, but this one began from another, predicted structure, and needn't have the same arrangement of atoms."], "caution": "The crystal's structure or ground state is in some doubt; see the notes after the results.", "values": {"conductivity_W_per_m_K": 1.5, "conductivity_by_axis_W_per_m_K": {"a": 2.1, "b": 1.4, "c": 1.2}, "principal_conductivities_W_per_m_K": [1.0, 1.4, 2.1], "isotopically_pure_conductivity_W_per_m_K": 1.5, "conductivity_in_100_nm_grains_W_per_m_K": 1.2, "conductivity_by_axis_within_one_100_nm_grain_W_per_m_K": {"a": 1.6, "b": 1.1, "c": 0.85}, "frequency_below_which_heat_is_carried_in_100_nm_grains_cm-1": {"50%": 52, "90%": 104}, "percent_of_heat_by_the_lowest_three_branches_in_100_nm_grains": 68, "lattice_thermal_diffusivity_mm2_per_s": 0.91, "isochoric_heat_capacity_MJ_per_m3_K": 1.63, "heat_carriers": {"median_free_path_nm": 16, "median_speed_km_per_s": 2.3, "median_lifetime_ps": 6.1, "percent_of_heat_capacity_that_carries_half_the_heat": 0.84}, "heat_carriers_along_the_best_direction": {"median_speed_km_per_s": 2.0, "median_lifetime_ps": 5.2, "percent_of_heat_capacity_that_carries_half_the_heat": 0.64}, "heat_carriers_along_the_worst_direction": {"median_speed_km_per_s": 1.8, "median_lifetime_ps": 9.7, "percent_of_heat_capacity_that_carries_half_the_heat": 0.27}, "frequency_below_which_heat_is_carried_cm-1": {"50%": 44, "90%": 97}, "percent_of_heat_by_frequency_cm-1": {"0 to 20": 12, "20 to 40": 32, "40 to 60": 24, "60 to 80": 11, "80 to 100": 11, "100 to 120": 3, "120 to 140": 1, "140 to 160": 0, "over 160": 5}, "percent_of_heat_by_branch": {"1": 20, "2": 28, "3": 27, "4": 5, "5": 4, "6": 5, "7 to 24": 11}, "modes_that_carry_the_most_heat": [{"branch": 3, "at": "q = (0, 1/9, 0)", "equivalent_wavevectors": 2, "frequency_cm-1": 23, "speed_km_per_s": 4.4, "lifetime_ps": 40, "percent_of_heat": 3.1}, {"branch": 3, "at": "q = (1/7, 0, −1/11)", "equivalent_wavevectors": 2, "frequency_cm-1": 30, "speed_km_per_s": 4.9, "lifetime_ps": 27, "percent_of_heat": 2.8}, {"branch": 3, "at": "q = (0, 0, 1/11)", "equivalent_wavevectors": 2, "frequency_cm-1": 21, "speed_km_per_s": 3.8, "lifetime_ps": 43, "percent_of_heat": 2.6}, {"branch": 1, "at": "q = (1/7, 0, 0)", "equivalent_wavevectors": 2, "frequency_cm-1": 14, "speed_km_per_s": 2.9, "lifetime_ps": 74, "percent_of_heat": 2.5}, {"branch": 1, "at": "q = (0, 1/9, 1/11)", "equivalent_wavevectors": 4, "frequency_cm-1": 18, "speed_km_per_s": 2.3, "lifetime_ps": 52, "percent_of_heat": 1.9}, {"branch": 3, "at": "q = (1/7, 1/9, 0)", "equivalent_wavevectors": 4, "frequency_cm-1": 36, "speed_km_per_s": 4.6, "lifetime_ps": 12, "percent_of_heat": 1.7}, {"branch": 3, "at": "q = (1/7, 0, 0)", "equivalent_wavevectors": 2, "frequency_cm-1": 25, "speed_km_per_s": 4.6, "lifetime_ps": 18, "percent_of_heat": 1.6}, {"branch": 2, "at": "q = (1/7, 1/9, −1/11)", "equivalent_wavevectors": 4, "frequency_cm-1": 22, "speed_km_per_s": 2.5, "lifetime_ps": 31, "percent_of_heat": 1.4}], "heat_capacity_weighted_anharmonic_linewidth_percent_of_frequency": 3.5, "cubic_forces_at_classical_thermal_displacements_percent_of_harmonic": 26, "four_phonon_percent_of_heat_carrying_phonons_scattering": 14, "tunnelling_percent_of_conductivity": 8}, "structure": {"cell": {"a": 9.752, "b": 7.433, "c": 5.946, "beta": 113.72}, "sites": [["Ba", "4i", 0.1615, 0, 0.3522], ["P", "4i", 0.4787, 0, 0.1759], ["P", "8j", 0.1412, 0.2482, 0.8345]], "relaxed_in": "r²SCAN", "starting_structure": "a calculated one from the Alexandria database"}, "ground_state": {"method": "r²SCAN", "program": "dft", "energy_above_hull_meV_per_atom": 34, "magnetic_order": "none"}, "notes_on_the_results": {"notes": ["The direction of the lowest principal value lies 2° from the normal to a and b.", "The conductivity would be 17% higher without four-phonon scattering, and 1% lower in the relaxation-time approximation.", "Our own correction for the longest sound waves, which phono3py's mesh samples poorly, gives 11% of the conductivity.", "The grains' walls are taken to scatter every phonon. The conductivity in grains includes 0.11 W/(m K) of tunnelling, which was calculated again with the walls' scattering added to the modes' widths. The values by axis within one grain include tunnelling.", "Tunnelling isn't calculated again for the mean values without four-phonon scattering and with one isotope of each element, but is held at 0.11 W/(m K).", "By the fitted force constants, the lowest optical mode at Γ is 55 cm⁻¹, with 74% of its kinetic energy on P (49% on P2 and 25% on P1) and 26% on Ba; and the lowest mode of the waves that double the cell, at q = (1/2, 1/2, 0), is 47 cm⁻¹, with 86% of its kinetic energy on Ba and 14% on P (13% on P2). A mode can be low because its atoms are heavy, so these shares needn't show which atom is held most loosely.", "A separate calculation of its harmonic spectrum, by frozen waves, found no imaginary mode at its own wavevectors.", "The remaining notes are on the crystal's structure and ground state.", "The crystal lies 34 meV per atom above another structure of this formula, one from the Materials Project in space group C2/m too but with its atoms arranged differently.", "In r²SCAN, a gap as narrow as this crystal's is often half the real one, or less."]}, "run_times": {"this_property": ["Drawing of randomly displaced supercells: 1 s on 4 vCPUs (Intel Xeon).", "r²SCAN single point, 182 runs: from 6 s (24 atoms, 36 k-points) to 81 s (40 atoms, 72 k-points) on 16 vCPUs, summing to 51 min.", "phono3py and FourPhonon, phonon Boltzmann transport with three-phonon scattering and randomly sampled four-phonon processes, after a fit of force constants to given forces (8 atoms, 1,386 three-phonon q-points): 6.8 min on 16 vCPUs (AMD EPYC).", "Together these used 15 vCPU-hours."]}}